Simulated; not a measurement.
{"formula": "Yb2BeSi3", "space_group": "Fmmm", "property": "Bader charges", "method": {"name": "r²SCAN, with Bader's analysis of the density", "program": "our DFT code", "known_error": "In our tests on over 100 crystals, our DFT code's and VASP's mean charges of an element differed by 0.01 e in the median, and by about 0.3 e at most, in perchlorates, where our DFT code's match a calculation with all the electrons."}, "notes": ["A Bader charge is not an oxidation state: in a salt it's usually smaller, and in an alloy it also counts how the atoms share the space.", "Our own script averages the atoms' charges, and gives any maximum of the density on a bond between two like atoms of a non-metal or metalloid to those atoms.", "Electrons between the atoms, as in an electride, count as an atom's unless the density has a maximum there.", "The values leave out spin–orbit coupling.", "The remaining notes are on the crystal's structure and ground state.", "r²SCAN binds trivalent Yb too weakly, by about 0.6 eV for each Yb atom beyond its usual error, and divalent YbCl₂ by 0.4, in our tests against measurement. It also puts Yb's filled 4f levels too high, which narrows the gap of a compound of divalent Yb or closes it."], "caution": "The crystal's structure or ground state is in some doubt; see the notes after the results.", "values": {"mean_charges_e": {"Yb": 1.38, "Be": 1.28, "Si": -1.35}, "mean_basin_volumes_Å3": {"Yb": 15.9, "Be": 4.2, "Si": 23.9}}, "structure": {"cell": {"a": 7.81, "b": 8.162, "c": 13.53}, "sites": [["Yb", "8f", 0.25, 0.25, 0.25], ["Yb", "8h", 0, 0.2439, 0], ["Be", "8i", 0, 0, 0.3333], ["Si", "8i", 0, 0, 0.1721], ["Si", "16n", 0.2396, 0, 0.4139]], "relaxed_in": "r²SCAN", "starting_structure": "a guess, made by putting other elements into another crystal's structure, and relaxing or resizing it with learned potentials"}, "ground_state": {"method": "r²SCAN", "program": "our DFT code", "energy_above_hull_meV_per_atom": 0, "magnetic_order": "none"}, "notes_on_the_results": {"notes": ["The remaining notes are on the crystal's structure and ground state.", "Spin–orbit coupling takes the ground state's density of states at the Fermi level from 0.53 to 1.55 per eV per atom. So large a change may come from a sharp peak, and is then unreliable."]}, "run_times": {"this_property": ["Our DFT code, r²SCAN single point with Bader charges (12 atoms, 384 k-points): 92 s on 4 vCPUs (Intel Xeon)."]}}